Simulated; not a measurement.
{"formula": "NbMnPd6", "space_group": "P4/mmm", "property": "plasma frequency and Fermi velocity", "method": {"name": "r²SCAN", "program": "The DFT code and BoltzTraP2 26.3.1", "known_error": "In our tests on 28 metals, its plasma frequencies missed the measured ones by 13% in the median and were mostly too high, most of all in the magnets Fe and FeSn, at 1.7 and 2.6 times the measured."}, "notes": ["BoltzTraP2 interpolated the bands from 405 irreducible k-points. The sums over the Fermi surface are at 300 K, without spin–orbit coupling. The plasma frequency is Drude's, unscreened. All electrons are taken to have one mean free path λ, which isn't calculated. Correlations that make electrons heavier are left out.", "These are the figures of the magnetic order that is given, and can change much with that order.", "The remaining notes are on the crystal's structure and ground state.", "r²SCAN can give a metal moments that are too large, or that the real one lacks, and can choose the wrong order."], "caution": "The crystal's structure or ground state is in some doubt; see the notes after the results.", "values": {"plasma_frequency_eV": 3.44, "rms_fermi_velocity_1e5_m_per_s": 5.27, "resistivity_times_mean_free_path_1e-16_ohm_m2": 24.9, "lowest_plasma_frequency_eV": 2.15, "highest_plasma_frequency_eV": 3.93, "resistivity_times_mean_free_path_along_best_axis_1e-16_ohm_m2": 19.4, "resistivity_times_mean_free_path_along_worst_axis_1e-16_ohm_m2": 57.3, "spin_polarisation_of_current_percent": 23}, "structure": {"cell": {"a": 3.927, "c": 7.829}, "sites": [["Nb", "1a", 0, 0, 0], ["Mn", "1b", 0, 0, 0.5], ["Pd", "1c", 0.5, 0.5, 0], ["Pd", "1d", 0.5, 0.5, 0.5], ["Pd", "4i", 0, 0.5, 0.2455]], "relaxed_in": "r²SCAN", "starting_structure": "a calculated one from the Alexandria database"}, "ground_state": {"method": "r²SCAN", "program": "dft", "energy_above_hull_meV_per_atom": 0, "magnetic_order": "ferromagnetic", "kind_of_order_is_decided_in_this_method": false}, "notes_on_the_results": {"notes": ["The plasma frequency is 3.93 eV in the ab plane and 2.15 along c, with a root mean square of 3.44.", "The resistivity times λ is 19.4 × 10⁻¹⁶ Ω m² in the ab plane and 57.3 along c, with a harmonic mean of 24.9.", "The mean plasma frequency is 2.70 eV for the majority spin and 2.13 eV for the minority spin, which add in squares. In these sums the two spins have 0.14 and 0.10 states per eV and atom, with root-mean-square velocities of 5.43 and 5.03 × 10⁵ m/s. With one relaxation time, the current's spin polarisation is 23%, in favour of the majority spin.", "The remaining notes are on the crystal's structure and ground state.", "The magnetic order is undecided, since the lowest states are too close to rank with confidence."]}, "run_times": {"this_property": ["r²SCAN single point with band energies, 5 runs (8 atoms, 784 k-points, spin-polarised): from 16 s (bands at 72 k-points) to 24 s (bands at 168 k-points) on 16 vCPUs (AMD EPYC), summing to 1.7 min.", "BoltzTraP2, band interpolation and Boltzmann transport, 3 runs (8 atoms, 12 bands): from 6 s (72 irreducible k-points) to 10 s (405 irreducible k-points) on 4 vCPUs (AMD EPYC), summing to 24 s.", "Together these used 29 vCPU-minutes."]}}